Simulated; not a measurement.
{"formula": "Mn3I7Br", "space_group": "P3m1", "property": "band gap", "method": {"name": "HSE06, without phonons or spin–orbit coupling", "program": "dft", "known_error": "In our tests HSE06 and r²SCAN disagreed on which magnets are half-metals, as on Co₂MnSi and Co₂FeSi, and we have no test of one spin's gap against measurement."}, "notes": ["HSE06 exaggerates a metal's splitting of the spins, and can make a half-metal of one that really has no such gap, or no moments.", "The calculation keeps the crystal's symmetry, so it could miss a gap that needs orbitals or charges to order, or atoms to pair.", "The remaining notes are on the crystal's structure and ground state.", "r²SCAN+U+rVV10 can choose the wrong magnetic order, or give one to a crystal that really has none."], "caution": "The crystal's structure or ground state is in some doubt; see the notes after the results.", "values": {"band_gap_eV": 0.0, "gap_of_one_spin_eV": 3.36, "sizes_of_the_largest_moments_within_atomic_spheres_μB": {"Mn": 4.43, "I": 0.14}}, "structure": {"cell": {"a": 7.985, "c": 6.646}, "sites": [["Mn", "3d", 0.1693, 0.8307, 0], ["I", "1a", 0, 0, 0.2587], ["I", "3d", 0.4985, 0.5015, 0.2525], ["I", "3d", 0.8328, 0.1672, 0.7583], ["Br", "1b", "1/3", "2/3", 0.7755]], "relaxed_in": "r²SCAN+U+rVV10 (U = 1.7 eV on Mn)", "starting_structure": "a calculated one from the Alexandria database"}, "ground_state": {"method": "r²SCAN+U+rVV10", "program": "dft", "energy_above_hull_meV_per_atom": 96, "band_gap_eV": 0.0, "band_gap_with_spin_orbit_eV": 0.0, "magnetic_order": "ferromagnetic"}, "notes_on_the_results": {"notes": ["It is a half-metal in HSE06: the minority spin has a gap of 3.36 eV, with the Fermi level about 0.4 eV above the gap's lower edge.", "In r²SCAN+U+rVV10 it is a half-metal too.", "The remaining notes are on the crystal's structure and ground state.", "The crystal comes out as a metal with its U, which suits insulators: a U favours moments, and an order of charges or orbitals that would open a gap can be missed."]}, "run_times": {"this_property": ["HSE06 single point with band energies (11 atoms, 48 k-points, bands at 5 k-points, spin-polarised): 4.4 min on 16 vCPUs (Intel Xeon).", "HSE06 single point with band energies (11 atoms, 48 k-points, bands at 5 k-points, spin-polarised): 3.0 min on 32 vCPUs (Intel Xeon).", "PBEsol+U single point, 2 runs (11 atoms, 9 k-points, spin-polarised): 10 to 11 s each on 4 vCPUs (Intel Xeon).", "PBEsol+U search for the lowest filling of the orbitals (11 atoms, 9 k-points, spin-polarised, light settings): 15 s on 4 vCPUs (Intel Xeon).", "Together these used 2.8 vCPU-hours."]}}